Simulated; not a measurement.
{"formula": "BaB2S4", "space_group": "Cc", "property": "Seebeck coefficient against doping and temperature", "of": {"carriers": "electrons"}, "method": {"name": "Boltzmann equation at a constant relaxation time, on r²SCAN's bands with spin–orbit coupling", "program": "The DFT code and BoltzTraP2 26.3.1"}, "notes": ["BoltzTraP2 interpolated the bands from 193 k-points that symmetry leaves distinct, and misses further points near the edges by about 2 meV.", "Each mass is that of one parabolic band with as many electrons and the same conductivity or Seebeck coefficient.", "The values without an axis are for grains of all orientations side by side. In so low a symmetry the axes are the conductivity's principal ones, which are found anew at each doping and temperature.", "While one sign of carrier conducts, the coefficient depends on how the relaxation time changes with energy, and not on its length. The second set of values has scattering in proportion to the density of states, which in doped crystals missed measurements by more, nearly always falling short, and sometimes had the wrong sign.", "The highest power factor is sought among the dopings of 10¹⁷ to 10²¹ per cm³ that give the coefficient the carriers' own sign, and leave the Fermi level within 0.5 eV of the gap.", "Doping only moves the Fermi level in the static crystal's bands, which is crude at 10²¹ per cm³. Phonon drag and polarons are left out, and whether the crystal can be so doped or so heated isn't calculated.", "The remaining notes are on the crystal's structure and ground state.", "The gap in r²SCAN is typically 20 to 30% too narrow, by our tests."], "caution": "Some of these results are doubtful; see the notes after them.", "values": {"net_doping_per_cm3": [1e+18, 1e+19, 1e+20, 1e+21], "seebeck_coefficient_microvolt_per_K": {"300 K": [-581, -384, -191, -39], "600 K": [-651, -452, -256, -76], "900 K": [-688, -490, -292, -102]}, "seebeck_coefficient_with_scattering_by_density_of_states_microvolt_per_K": {"300 K": [-543, -347, -168, -24], "600 K": [-625, -427, -232, -49], "900 K": [-661, -463, -265, -71]}, "seebeck_coefficient_by_axis_microvolt_per_K": {"best conducting": {"300 K": [-584, -387, -193, -39], "600 K": [-651, -453, -256, -75], "900 K": [-688, -490, -292, -102]}, "second": {"300 K": [-585, -387, -193, -34], "600 K": [-649, -451, -253, -64], "900 K": [-680, -482, -283, -84]}, "third": {"300 K": [-554, -357, -170, -60], "600 K": [-653, -455, -263, -112], "900 K": [-714, -516, -321, -146]}}, "conductivity_over_relaxation_time_1e18_per_ohm_m_s": {"300 K": [0.021, 0.21, 2.1, 17], "600 K": [0.019, 0.19, 1.9, 16], "900 K": [0.018, 0.18, 1.7, 15]}, "conductivity_over_relaxation_time_by_axis_1e18_per_ohm_m_s": {"best conducting": {"300 K": [0.036, 0.36, 3.6, 30], "600 K": [0.034, 0.34, 3.3, 28], "900 K": [0.031, 0.31, 3.0, 26]}, "second": {"300 K": [0.021, 0.21, 2.1, 17], "600 K": [0.019, 0.19, 1.9, 15], "900 K": [0.017, 0.17, 1.7, 13]}, "third": {"300 K": [0.0068, 0.067, 0.59, 5.0], "600 K": [0.0055, 0.055, 0.53, 5.3], "900 K": [0.0054, 0.054, 0.53, 5.5]}}, "fermi_level_above_the_conduction_band_bottom_eV": {"300 K": [-0.11, -0.05, 0.02, 0.19], "600 K": [-0.27, -0.15, -0.03, 0.18], "900 K": [-0.46, -0.28, -0.09, 0.16]}, "conductivity_mass_in_electron_masses": {"300 K": [1.3, 1.3, 1.4, 1.6], "600 K": [1.4, 1.4, 1.5, 1.7], "900 K": [1.6, 1.6, 1.6, 1.9]}, "seebeck_mass_in_electron_masses": {"300 K": [2.0, 2.0, 1.9, 1.3], "600 K": [1.7, 1.7, 1.6, 1.3], "900 K": [1.5, 1.5, 1.5, 1.2]}, "highest_power_factor_over_relaxation_time_1e10_W_per_m_K2_s": {"300 K": 7.8, "600 K": 15, "900 K": 20}, "doping_at_that_power_factor_per_cm3": {"300 K": 1e+20, "600 K": 3e+20, "900 K": 4e+20}, "seebeck_coefficient_at_that_power_factor_microvolt_per_K": {"300 K": -161, "600 K": -169, "900 K": -175}, "gap_of_these_bands_eV": 3.03}, "structure": {"cell": {"a": 6.744, "b": 15.818, "c": 6.059, "beta": 110.32}, "sites": [["Ba", "4a", 0, 0.1539, 0], ["B", "4a", 0.0714, 0.481, 0.9009], ["B", "4a", 0.312, 0.1331, 0.5866], ["S", "4a", 0.1202, 0.2154, 0.5373], ["S", "4a", 0.2484, 0.4875, 0.7144], ["S", "4a", 0.3165, 0.0497, 0.7935], ["S", "4a", 0.4771, 0.1351, 0.4037]], "relaxed_in": "r²SCAN", "starting_structure": "a measured one from the Crystallography Open Database"}, "ground_state": {"method": "r²SCAN", "program": "dft", "energy_above_hull_meV_per_atom": 0, "magnetic_order": "none"}, "notes_on_the_results": {"notes": ["The bands have a gap of 3.03 eV, against a gap of 3.03 eV without spin–orbit coupling.", "Within 0.3 eV of their bottom, the conduction bands have minima at a point near k = (0.45, 0.02, −0.46) (2 valleys). Here k is in the reciprocal axes of the conventional cell. Valleys with a barrier of under 15 meV between them count as one."], "on_the_method": {"known_error": "In our only tests with gaps over 1 eV in r²SCAN, on three oxides and TiCoSb, whose gaps reach 2.2 eV, it fell short of all 14 measured coefficients, typically by a third."}}, "run_times": {"this_property": ["r²SCAN+SOC single point with band energies, 3 runs (14 atoms, 36 k-points): from 15 s (bands at 8 k-points) to 92 s (bands at 186 k-points) on 16 vCPUs (AMD EPYC), summing to 2.5 min.", "BoltzTraP2, band interpolation and Boltzmann transport (14 atoms, 22 bands, 193 irreducible k-points): 7 s on 4 vCPUs (Intel Xeon).", "BoltzTraP2, band interpolation and search for valleys (14 atoms, 22 bands, 193 irreducible k-points): 3 s on 4 vCPUs (Intel Xeon).", "Together these used 40 vCPU-minutes."]}}